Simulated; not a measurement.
{"formula": "MgPdAuGa", "space_group": "Pmmm", "property": "relaxed structure and formation energy", "method": {"name": "r²SCAN", "program": "dft", "known_error": "On alloys and other crystals with few anions or none in our tests, it missed measured formation enthalpies by 0.05 eV per atom and volumes by 1.5% on average. Its competing phases and elements may have used any of our builds. Put on one zero, their energies agreed within 0.13 meV per atom in nine of ten, but about one magnetic run in fifty ended in another state."}, "notes": ["The values with spin–orbit coupling rest on a further run, with no atom moved. All the others leave it out.", "The hull is built from a list of measured and predicted phases of these elements, in the same method. Most of those were relaxed by a learned potential and then loosely by DFT, which in a few left the potential's cell as it was.", "In our tests the cohesive energies of 22 transition metals missed by 0.4 eV per atom on average, and a compound carries its elements' errors in proportion.", "The states at the Fermi level are averaged over about 0.1 eV.", "Our list of phases has no other structure of this formula, so none was compared."], "structure": {"cell": {"a": 3.44, "b": 4.28, "c": 4.313}, "sites": [["Mg", "1a", 0, 0, 0], ["Pd", "1d", 0.5, 0, 0.5], ["Au", "1f", 0.5, 0.5, 0], ["Ga", "1g", 0, 0.5, 0.5]], "relaxed_in": "r²SCAN", "before_relaxation": {"source": "a calculated one from the Alexandria database", "space_group": "Pmmm", "cell": {"a": 3.403, "b": 4.388, "c": 4.393}, "sites": [["Mg", "1a", 0, 0, 0], ["Pd", "1d", 0.5, 0, 0.5], ["Au", "1f", 0.5, 0.5, 0], ["Ga", "1g", 0, 0.5, 0.5]]}}, "values": {"formation_energy_eV_per_atom": -0.534, "energy_above_hull_meV_per_atom": 99, "cohesive_energy_eV_per_atom": 3.55, "band_gap_eV": 0.0, "states_at_fermi_level_per_eV_per_atom": 0.28, "unenhanced_sommerfeld_coefficient_mJ_per_K2_per_mol_of_atoms": 0.66, "density_g_per_cm3": 10.39, "volume_Å3_per_atom": 15.88, "magnetic_order": "none", "formation_energy_with_spin_orbit_eV_per_atom": -0.539, "band_gap_with_spin_orbit_eV": 0.0, "states_at_fermi_level_with_spin_orbit_per_eV_per_atom": 0.28, "dimensions_of_bonding": 3, "is_polar": false, "nearest_neighbours_Å": {"Mg–Au": 2.75, "Pd–Ga": 2.75}, "neighbours": {"Mg": "4 Au at 2.75 Å, 4 Pd at 2.76 Å and 4 Ga at 3.04 Å", "Pd": "4 Ga at 2.75 Å, 4 Mg at 2.76 Å and 4 Au at 3.04 Å", "Au": "4 Mg at 2.75 Å, 4 Ga at 2.76 Å and 4 Pd at 3.04 Å", "Ga": "4 Pd at 2.75 Å, 4 Au at 2.76 Å and 4 Mg at 3.04 Å"}, "shortest_distances_of_other_pairs_Å": {"Mg–Mg": 3.44, "Pd–Pd": 3.44, "Au–Au": 3.44, "Ga–Ga": 3.44}, "lowest_mixture_of_other_formulas": [{"formula": "MgAu", "space_group": "Pm-3m", "share_of_atoms": 0.5, "formation_energy_eV_per_atom": -0.61, "structure_is_from": "the Materials Project"}, {"formula": "PdGa", "space_group": "P2_13", "share_of_atoms": 0.5, "formation_energy_eV_per_atom": -0.656, "structure_is_from": "the Materials Project"}], "energy_above_that_mixture_meV_per_atom": 99}, "notes_on_the_results": {"notes": ["DFT reaches this structure both by itself and after a learned potential has taken the relaxation's first steps. No distortion of lower symmetry was looked for, except any that an order of spins or orbitals brings, so the crystal may be unstable against one.", "The formation energy is relative to hcp Mg, fcc Pd (ferromagnetic in r²SCAN, unlike the real metal; the moments lower that metal by about 10 meV per Pd atom), fcc Au and α-Ga.", "No lower state came from starting with parallel spins."]}, "run_times": {"relaxation_and_ground_state": ["The learned potential PET-MAD, first guess at the structure, which DFT may not use (4 atoms): 10 s on 4 vCPUs (AMD EPYC).", "r²SCAN single point, 5 runs (4 atoms): from 5 s (128 k-points, spin-polarised) to 13 s (490 k-points, spin-polarised, light settings) on 4 vCPUs (Intel Xeon), summing to 44 s.", "r²SCAN relaxation, 2 runs (4 atoms): 10 s (240 k-points, 4 steps) and 18 s (588 k-points, 7 steps) on 4 vCPUs (Intel Xeon).", "r²SCAN relaxation (4 atoms, 3,328 k-points, 7 steps): 32 s on 16 vCPUs (Intel Xeon).", "r²SCAN single point with band energies (4 atoms, 686 k-points, bands at 534 k-points): 13 s on 4 vCPUs (Intel Xeon).", "r²SCAN single point with density of states (4 atoms, 2,548 k-points): 41 s on 4 vCPUs (Intel Xeon).", "r²SCAN+SOC single point with density of states (4 atoms, 2,548 k-points): 33 s on 16 vCPUs (Intel Xeon).", "Together these used 26 vCPU-minutes."]}}